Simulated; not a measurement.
{"formula": "BaAuAl2", "space_group": "Cmcm", "property": "phonon-limited electrical resistivity", "method": {"name": "Harmonic phonons and their coupling to the electrons by linear response in PBEsol, with spin–orbit coupling, and then the Boltzmann equation, whose result our own script scales to the converged plasma energy", "program": "dft", "known_error": "In our tests on 16 heavy metals it gave 0.6 to 1.3 times the measured resistivities, and typically 0.85 times."}, "notes": ["The mesh of phonons stands for a supercell 12 Å wide. The electrons' smearing of 0.4 eV, with which the phonons were calculated, can hide a weak charge-density wave. For the sums over the Fermi surface, the phonons and their coupling were interpolated onto a much denser mesh.", "The resistivity that is given without an axis is the inverse of the conductivity's mean over directions, the mean free path is a mean too, and the plasma energy a root mean square.", "The mean free path isn't scaled to the converged plasma energy, and its convergence with the mesh for the Fermi surface wasn't checked. With an eighth of the points on the mesh for the Fermi surface, the resistivity comes out within 1%, and the wire's differs by under 1%. The full mesh's density of states is within 3% of the converged one. The phonons' own mesh wasn't refined. At q = (0, 0, 0.5), q = (0, 1, 0), q = (0.5, 0.5, 0) and q = (0.5, 0.5, 0.5) in the reciprocal axes of the cell that is given, where a distortion would double the primitive cell, the phonons are merely interpolated, so an instability there could be missed.", "In our tests on 19 superconductors, which were without spin–orbit coupling, λ in PBEsol missed the value inferred from experiment by a factor of 1.4 on average.", "It's in PBEsol since we don't run r²SCAN's linear response with spin–orbit coupling."], "caution": "Some of these results are doubtful; see the notes after them.", "values": {"resistivity_300K_microohm_cm": 29, "resistivity_by_axis_300K_microohm_cm": {"a": 22, "b": 52, "c": 26}, "resistivity_rise_300K_percent_per_K": 0.36, "resistivity_77K_microohm_cm": 5.0, "resistivity_of_8nm_wire_along_best_of_three_axes_300K_microohm_cm": 36, "current_weighted_mean_free_path_300K_nm": 7.4, "drude_lifetime_300K_fs": 12, "electronic_thermal_conductivity_by_wiedemann_franz_300K_W_per_m_K": 25, "plasma_energy_eV": 3.8, "plasma_energy_by_axis_eV": {"a": 4.4, "b": 3.1, "c": 3.8}, "root_mean_square_fermi_speed_1e6_m_per_s": 0.56, "states_of_both_spins_at_fermi_level_per_eV_per_atom": 0.44, "electron_phonon_coupling_lambda": 0.38, "transport_electron_phonon_coupling": 0.37, "phonon_energy_below_which_half_of_the_transport_coupling_lies_meV": 12, "phonon_energy_below_which_half_of_the_resistivity_at_77K_lies_meV": 10}, "structure": {"cell": {"a": 4.327, "b": 12.662, "c": 7.417}, "sites": [["Ba", "4c", 0, 0.046, 0.25], ["Au", "4c", 0, 0.7742, 0.25], ["Al", "8f", 0, 0.3174, 0.0635]], "relaxed_in": "r²SCAN", "starting_structure": "a calculated one from the Alexandria database"}, "ground_state": {"method": "r²SCAN", "program": "dft", "energy_above_hull_meV_per_atom": 0, "magnetic_order": "none"}, "notes_on_the_results": {"notes": ["The values aren't for the structure given, but for the one to which it relaxes again in PBEsol without spin–orbit coupling, where its volume is 3.6% smaller.", "In μΩ cm, the resistivity is 1207 times the transport coupling, λ_tr, over the square of the plasma energy in eV, times 0.96 for how fully 300 K excites the phonons, and times 0.98 for the rest: the current favours the states that scatter least, and the bands change within kT of the Fermi level. The rise with temperature and the value at 77 K are by Ziman's formula, which at 77 K lay 10 to 80% above the full Boltzmann equation in our tests.", "The wire is a square one along a, the best of three directions at right angles, whose walls scatter every electron diffusely. Wires in other directions may differ: in our two tests on cubic metals, they gave up to 7% more in NiAl, and about twice as much in ReO₃."]}, "run_times": {"this_property": ["PBEsol single point, 2 runs (8 atoms): 6 s (48 k-points) and 23 s (480 k-points) on 4 vCPUs (Intel Xeon).", "PBEsol relaxation (8 atoms, 192 k-points, 6 steps): 22 s on 4 vCPUs (Intel Xeon).", "PBEsol+SOC DFPT electron–phonon coupling with its ground state, Boltzmann resistivity and Eliashberg equations (8 atoms, 162 k-points, 6-point q-mesh, 3,072-point fine k- and q-mesh): 2.5 h on 60 vCPUs (Intel Xeon).", "Together these used 148 vCPU-hours."]}}